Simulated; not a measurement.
{"formula": "SrLaSn6", "space_group": "P4/mmm", "property": "Mössbauer parameters", "of": {"nucleus": "119Sn"}, "method": {"name": "r²SCAN", "program": "dft", "known_error": "In our tests its isomer shifts missed 27 measured ones by 0.12 mm/s on average, and its splittings were typically a quarter off, and too large for tin(II)."}, "notes": ["The parameters are for atoms at rest. Velocities are for the γ ray of 23.87 keV. The splitting has the sign of eQVzz, for the excited level's tabulated quadrupole moment Q of −132 mb (Stone, IAEA, INDC(NDS)-0833, 2021). A site's number counts its element's sites in the structure's order.", "The isomer shift is against CaSnO₃ or SnO₂, from the density at the nucleus by a straight line that is fitted to the measured shifts of 27 sites. How well it ranks similar crystals hasn't been tested.", "Spin–orbit coupling is left out, which can move the gradients at and beside Sn. In our tests it moved some heavy elements' by next to nothing, and Bi's in Bi₂Se₃ by over half.", "The remaining notes are on the crystal's structure and ground state.", "r²SCAN puts grey tin, the reference for Sn, about 0.1 eV per atom too far below white tin, the metal (against the real difference in Mehl et al., arXiv:2010.07168). So a metal's formation energy can be about 0.1 eV too high for each Sn atom, as our fit to measured intermetallics also finds, with a wide scatter. That changes its energy above the hull only where elemental Sn is a competing phase."], "structure": {"cell": {"a": 4.804, "c": 9.7}, "sites": [["Sr", "1a", 0, 0, 0], ["La", "1b", 0, 0, 0.5], ["Sn", "1c", 0.5, 0.5, 0], ["Sn", "1d", 0.5, 0.5, 0.5], ["Sn", "4i", 0, 0.5, 0.2507]], "relaxed_in": "r²SCAN", "starting_structure": "a calculated one from the Alexandria database"}, "values": {"sites": {"Sn1": {"isomer_shift_mm_per_s": 2.61, "quadrupole_splitting_mm_per_s": -1.18, "Vzz_1e21_V_per_m2": 14.3, "asymmetry": 0, "Vzz_axis": "along c"}, "Sn2": {"isomer_shift_mm_per_s": 2.49, "quadrupole_splitting_mm_per_s": -1.52, "Vzz_1e21_V_per_m2": 18.3, "asymmetry": 0, "Vzz_axis": "along c"}, "Sn3": {"isomer_shift_mm_per_s": 2.54, "quadrupole_splitting_mm_per_s": -1.3, "Vzz_1e21_V_per_m2": 15.7, "asymmetry": 0.03, "Vzz_axis": "at right angles to c"}}, "mean_isomer_shift_mm_per_s": 2.54}, "ground_state": {"method": "r²SCAN", "program": "dft", "energy_above_hull_meV_per_atom": 39, "magnetic_order": "none"}, "notes_on_the_results": {"notes": ["By Löwdin's projections, Sn1's valence shell holds 1.51 s and 2.44 p electrons, of which the p orbital along the axis of Vzz holds 0.70 electrons, and the two across it 0.87 each on average; Sn2's valence shell holds 1.53 s and 2.48 p electrons, of which the p orbital along the axis of Vzz holds 0.71 electrons, and the two across it 0.89 each on average; Sn3's valence shell holds 1.52 s and 2.46 p electrons, of which the p orbital along the axis of Vzz holds 0.71 electrons, and the two across it 0.88 each on average. These counts move charge from anions to cations, so they compare only between sites with like neighbours, and to about 0.03 electron. In our tests an imbalance of under 0.2 electron followed the gradient poorly. In a few test crystals an s electron was worth about +3.6 mm/s of shift, and a p electron −0.4."]}, "run_times": {"this_property": ["r²SCAN single point with electric field gradients (8 atoms, 1,728 k-points): 12 s on 16 vCPUs (AMD EPYC).", "r²SCAN single point with electric field gradients (8 atoms, 968 k-points): 33 s on 4 vCPUs (AMD EPYC).", "r²SCAN single point (8 atoms, 384 k-points): 18 s on 4 vCPUs (AMD EPYC).", "Together these used 6.6 vCPU-minutes."]}}